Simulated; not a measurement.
{"formula": "GdCd4O(BO3)3", "space_group": "Cm", "property": "the gap and the moments in a hybrid functional", "method": {"name": "a hybrid functional, starting from the crystal as relaxed in r²SCAN", "program": "dft", "settings": {"hybrid": "r2SCAN0"}, "run_in": "r²SCAN0", "as_run": ["The DFT code calculated the crystal as relaxed in r²SCAN, with no atom moved and in its magnetic order, in r²SCAN0, which has 25% exact exchange at every range, with the rest of exchange and correlation from r²SCAN."], "in_general": "Bands and any moments are made self-consistent in the hybrid from the ground state's magnetic order, with atoms held and without spin–orbit coupling. The less a crystal screens, the more exact exchange it needs. In our tests against 125 nonmagnetic solids' measured gaps, HSE06 was mostly nearer where PBE0 gave under 5 eV, which averaged 0.5 too wide. PBE0 was nearer above. Beyond 6.5 eV both fell short. The DFT code gives the levels and the moments, and our own scripts find the band edges among them."}, "notes": ["The DFT code calculated the crystal as relaxed in r²SCAN, with no atom moved and in its magnetic order, in r²SCAN0, which has 25% exact exchange at every range, with the rest of exchange and correlation from r²SCAN."], "structure": {"cell": {"a": 7.934, "b": 15.711, "c": 3.528, "beta": 100.12}, "sites": [["Gd", "2a", 0.0018, 0, -0.0058], ["Cd", "4b", 0.1435, 0.3874, 0.336], ["Cd", "4b", 0.2677, 0.1842, 0.6394], ["B", "2a", 0.3752, 0, 0.7082], ["B", "4b", 0.4579, 0.3036, 0.091], ["O", "2a", 0.2011, 0, 0.5849], ["O", "2a", 0.8224, 0, 0.4209], ["O", "4b", 0.0968, 0.1435, 0.0736], ["O", "4b", 0.298, 0.3255, 0.8963], ["O", "4b", 0.4614, 0.0764, 0.7691], ["O", "4b", 0.4797, 0.232, 0.3158]], "relaxed_in": "r²SCAN", "starting_structure": "a measured one from the Crystallography Open Database"}, "values": {"band_gap_by_r²SCAN0_in_eV": 4.8}, "notes_on_the_results": {"notes": ["Band gap (r²SCAN0): 4.80 eV, indirect. The least direct gap is 4.87 eV. That is in the zone of the magnetic cell, which is twice as large as the crystal's primitive cell and folds its bands. r²SCAN's own gap is 2.63 eV, and its least direct gap is 2.72 eV.", "Moments in r²SCAN0: Gd 6.88 (6.84 before) μB, with a net moment of 0.00 μB per formula unit."]}, "run_times": {"this_calculation": ["r²SCAN0 single point with band energies (36 atoms, 3×3×3 k-mesh, bands at 5 k-points, spin-polarised): 69 s on 32 vCPUs (AMD EPYC)."]}}